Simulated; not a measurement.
{"formula": "Ca4OCl6", "space_group": "P6_3mc", "property": "orbital make-up of the electronic states", "method": {"name": "r²SCAN, with Löwdin's projections of the states", "program": "our DFT code", "known_error": "In our tests on 61 crystals, our DFT code and VASP agreed within 0.05 eV on a centre and 1 point on a share nine times in ten, but another choice of orbitals often changes a share by 10 to 60% of itself, and typically moves a centre by 0.1 eV, or by 0.3 for an early metal's d and 0.7 for a metal's p."}, "notes": ["Our DFT code projects the states on free atoms' orbitals, made orthogonal by Löwdin's method, and our own script averages over energy, so counts and shares are approximate.", "A shell's centre is the mean energy of the middle 80% of its filled states, over all its element's atoms, and its marks are the means around their 10% and 90% points. Its count includes its share of the bonds, so a formally empty shell has one too.", "What a shell has below the lowest energy that is counted, as in the 2s bands of N, O and F, is left out, so its count can be short.", "Energies are from the valence-band top, and states are counted down to −12 eV. A shell may have gaps between its marks, so its centre is a mean and needn't be a level. Weight in a distant band can pull a mark far out, and the centre too.", "The shares of the highest filled and the lowest empty state are means over any states that are degenerate with them. Those within 0.3 eV can differ, since a flatter band nearby can outweigh that state.", "The rest of the states lies in shells that aren't named, such as most elements' outer s, or in no orbital, as between the atoms. At the lowest empty state it is so large that the named shells are a poor description. Most metals' empty p shells aren't projected on, so their neighbours' counts and shares take in part of that weight.", "The empty d shell of Ca is projected on for the shares, and not for the counts.", "The d shell of Ca is wide enough to take in part of the neighbours' states, so its weight in the filled states can be too high.", "The remaining notes are on the crystal's structure and ground state.", "The gap of a halide in r²SCAN is typically 25 to 35% too narrow, by our tests."], "structure": {"cell": {"a": 9.055, "c": 6.849}, "sites": [["Ca", "2b", "1/3", "2/3", 0], ["Ca", "6c", 0.1985, 0.8015, 0.4267], ["O", "2b", "1/3", "2/3", 0.3209], ["Cl", "6c", 0.1372, 0.8628, 0.0425], ["Cl", "6c", 0.4635, 0.5365, 0.7178]], "relaxed_in": "r²SCAN", "starting_structure": "a calculated one from the Materials Project"}, "values": {"filled_shells": {"O 2p": {"electrons_per_atom": 5.4, "centre_eV": -0.31, "lower_mark_eV": -1.5, "upper_mark_eV": -0.1}, "Cl 3p": {"electrons_per_atom": 5.8, "centre_eV": -1.74, "lower_mark_eV": -3.0, "upper_mark_eV": -0.7}}, "shares_within_0.3_eV_of_the_valence_band_top_percent": {"O 2p": 68, "Cl 3p": 22, "Ca 3d": 8, "the rest": 2}, "shares_within_0.3_eV_of_the_conduction_band_bottom_percent": {"Ca 3d": 81, "Cl 3p": 2, "O 2p": 1, "the rest": 16}, "shares_of_the_highest_filled_state_percent": {"O 2p": 62, "Cl 3p": 30, "Ca 3d": 6, "the rest": 2}, "shares_of_the_lowest_empty_state_percent": {"Ca 3d": 6, "Cl 3p": 1, "the rest": 93}}, "ground_state": {"method": "r²SCAN", "program": "our DFT code", "energy_above_hull_meV_per_atom": 0, "magnetic_order": "none"}, "run_times": {"this_property": ["Our DFT code, r²SCAN single point with density of states, 2 runs (22 atoms, 4×4×4 k-mesh, 392-point k-mesh for the density of states): 35 to 38 s each on 16 vCPUs (AMD EPYC).", "Of these, the runs added for the analysis of the shells (methods run: r²SCAN) used 9.3 vCPU-minutes.", "Of these, the runs added for the analysis of the band edges (methods run: r²SCAN) used 10 vCPU-minutes.", "A calculation may also rest on runs that weren't added for it."]}}